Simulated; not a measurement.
{"formula": "CoFe3Cr2(PO4)6", "space_group": "R3", "property": "orbital make-up of the electronic states", "method": {"name": "r²SCAN+U (U = 2.3 eV on Co, 2.5 eV on Fe and 1 eV on Cr), with Löwdin's projections of the states", "program": "our DFT code", "known_error": "In our tests on eleven compounds of Cr to Ni, VASP's U, which acts on other orbitals than our DFT code's, gave the d states 1 to 9 points more of the valence edge, in one made the lowest empty state another band's, and moved the d states' centre up by up to 0.4 eV and the anion's p down by up to 0.6 in the five where those were compared, while another choice of orbitals often changes a share by 10 to 60% of itself."}, "notes": ["Our DFT code projects the states on free atoms' orbitals, made orthogonal by Löwdin's method, and our own script averages over energy, so counts and shares are approximate.", "A shell's centre is the mean energy of the middle 80% of its filled states, over all its element's atoms, and its marks are the means around their 10% and 90% points. Its count includes its share of the bonds, so a formally empty shell has one too.", "What a shell has below the lowest energy that is counted, as in the 2s bands of N, O and F, is left out, so its count can be short.", "Energies are from the valence-band top, and states are counted down to −12 eV. A shell may have gaps between its marks, so its centre is a mean and needn't be a level. Weight in a distant band can pull a mark far out, and the centre too.", "The U lowers the filled states of the shell that it acts on and raises the empty ones, so these figures depend on its size.", "The shares of the highest filled and the lowest empty state are means over any states that are degenerate with them. Those within 0.3 eV can differ, since a flatter band nearby can outweigh that state.", "The rest of the states lies in shells that aren't named, such as most elements' outer s, or in no orbital, as between the atoms. Most metals' empty p shells aren't projected on, so their neighbours' counts and shares take in part of that weight.", "The remaining notes are on the crystal's structure and ground state.", "In our tests on oxides, the gap in r²SCAN with a U missed measured ones by 0.5 eV on average, and was about as often too wide as too narrow.", "r²SCAN+U can choose the wrong magnetic order, or give one to a crystal that really has none."], "caution": "The crystal's structure or ground state is in some doubt; see the notes after the results.", "structure": {"cell": {"a": 8.548, "c": 19.955}, "sites": [["Co", "3a", 0, 0, 0.0069], ["Fe", "3a", 0, 0, 0.2133], ["Fe", "3a", 0, 0, 0.5068], ["Fe", "3a", 0, 0, 0.7141], ["Cr", "3a", 0, 0, 0.3598], ["Cr", "3a", 0, 0, 0.8615], ["P", "9b", 0.0001, 0.2992, 0.1096], ["P", "9b", 0.0001, 0.7, 0.6106], ["O", "9b", 0.0078, 0.8331, 0.2888], ["O", "9b", 0.0114, 0.8051, 0.673], ["O", "9b", 0.01, 0.1766, 0.7892], ["O", "9b", 0.0156, 0.2069, 0.1716], ["O", "9b", 0.1388, 0.6781, 0.2149], ["O", "9b", 0.1389, 0.4598, 0.7133], ["O", "9b", 0.1659, 0.4913, 0.0975], ["O", "9b", 0.1663, 0.6745, 0.599]], "relaxed_in": "r²SCAN+U (U = 2.3 eV on Co, 2.5 eV on Fe and 1 eV on Cr)", "starting_structure": "a calculated one from the Materials Project"}, "values": {"filled_shells": {"Co 3d": {"electrons_per_atom": 6.8, "centre_eV": -4.56, "lower_mark_eV": -7.3, "upper_mark_eV": -1.0}, "Fe 3d": {"electrons_per_atom": 5.6, "centre_eV": -5.49, "lower_mark_eV": -7.6, "upper_mark_eV": -1.6}, "Cr 3d": {"electrons_per_atom": 4.0, "centre_eV": -2.37, "lower_mark_eV": -5.8, "upper_mark_eV": -0.5}, "P 3p": {"electrons_per_atom": 1.0, "centre_eV": -5.21, "lower_mark_eV": -7.1, "upper_mark_eV": -2.3}, "O 2p": {"electrons_per_atom": 5.1, "centre_eV": -2.99, "lower_mark_eV": -7.0, "upper_mark_eV": -0.4}}, "shares_within_0.3_eV_of_the_valence_band_top_percent": {"O 2p": 88, "Cr 3d": 5, "Fe 3d": 3, "Co 3d": 2, "the rest": 2}, "shares_within_0.3_eV_of_the_conduction_band_bottom_percent": {"Co 3d": 77, "O 2p": 18, "Cr 3d": 1, "P 3p": 1, "the rest": 3}, "shares_of_the_highest_filled_state_percent": {"O 2p": 99, "the rest": 1}, "shares_of_the_lowest_empty_state_percent": {"Co 3d": 76, "O 2p": 17, "Cr 3d": 3, "P 3p": 1, "the rest": 3}, "other_spins_edge_below_the_valence_band_top_eV": 0.02, "other_spins_edge_above_the_conduction_band_bottom_eV": 1.09, "top_and_bottom_have_opposite_spins": false}, "ground_state": {"method": "r²SCAN+U", "program": "our DFT code", "energy_above_hull_meV_per_atom": 53, "magnetic_order": "ferrimagnetic", "kind_of_order_is_decided_in_this_method": false}, "notes_on_the_results": {"notes": ["The remaining notes are on the crystal's structure and ground state.", "The electrons with a U may settle in several states, and this is the lowest that a search found in this cell."]}, "run_times": {"this_property": ["Our DFT code, r²SCAN+U single point with density of states (36 atoms, 4×4×4 k-mesh, 8×8×8 k-mesh for the density of states, spin-polarised): 3.8 min on 16 vCPUs (AMD EPYC)."]}}